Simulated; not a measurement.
{"formula": "Cs2CuAuI6", "space_group": "I4/mmm", "property": "band gap", "method": {"name": "HSE06, without phonons or spin–orbit coupling, but for the values that name the coupling", "program": "dft", "known_error": "In our one test on a compound with trivalent Cu, Ag or Au, the mixed-valent AgO, HSE06's gap was a few tenths of an eV narrower than the measured one, though it often overstates other metals' gaps between d levels."}, "notes": ["If this gap lies between the filled and the empty d levels of Au and Cu, HSE06 may overstate it, since in pyrite it sets such levels over 1 eV farther apart than GW does (Zhang and Jiang, 2021, Front. Chem. 9, 747972).", "HSE06's band edges were sought on its k-mesh, at points where the ground state's bands lie at or near their edges, and where its own levels pointed to a narrower gap. So a place that symmetry doesn't fix is usually taken from those bands, and is only rough.", "The change that spin–orbit coupling makes to the gap is from HSE06 made self-consistent with it.", "Coordinates of k are in the reciprocal axes of the conventional cell."], "structure": {"cell": {"a": 8.124, "c": 11.828}, "sites": [["Cs", "4d", 0, 0.5, 0.25], ["Cu", "2a", 0, 0, 0], ["Au", "2b", 0, 0, 0.5], ["I", "4e", 0, 0, 0.2093], ["I", "8h", 0.2663, 0.2663, 0]], "relaxed_in": "r²SCAN+rVV10", "starting_structure": "a calculated one, made by putting other elements into a structure from the Materials Project or the Crystallography Open Database and relaxing it with the learned potential PET-OMat"}, "values": {"band_gap_eV": 1.05, "gap_type": "indirect", "valence_top_at": "near k = (0.4, 0, 0)", "conduction_bottom_at": "near k = (0.48, 0, 0.02)", "least_direct_gap_eV": 1.08, "least_direct_gap_at": "near k = (0.45, 0, 0.05)", "band_gap_with_spin_orbit_eV": 1.01, "least_direct_gap_with_spin_orbit_eV": 1.05}, "ground_state": {"method": "r²SCAN+rVV10", "program": "dft", "energy_above_hull_meV_per_atom": 0, "band_gap_eV": 0.65, "band_gap_with_spin_orbit_eV": 0.61, "magnetic_order": "none"}, "notes_on_the_results": {"notes": ["At their nearest, the two edges' k-points lie 0.06 Å⁻¹ apart.", "In hindsight, the test on AgO probably shows no error of HSE06's."]}, "run_times": {"this_property": ["HSE06 single point with band energies, 2 runs (10 atoms): 19 s (2×2×2 k-mesh, bands at 3 k-points) and 90 s (75 k-points, bands at 5 k-points) on 16 vCPUs (Intel Xeon).", "HSE06 single point (10 atoms, 75 k-points): 24 s on 16 vCPUs (Intel Xeon).", "HSE06+SOC single point with band energies (10 atoms, 2×2×2 k-mesh, bands at 3 k-points): 2.6 min on 16 vCPUs (Intel Xeon).", "Together these used 78 vCPU-minutes."]}}